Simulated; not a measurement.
{"formula": "Y2Rh3Sn5", "space_group": "Cmc2_1", "property": "pair of antisites", "of": {"defect": "Sn and Y on each other's sites", "charge": 0}, "method": {"name": "r²SCAN supercell, relaxed in a fixed cell", "program": "dft", "known_error": "It wasn't checked against measurement; in our tests larger cells changed it by up to 0.52 eV, and may change it by more where the two atoms aren't neighbours or leave their sites."}, "notes": ["Two nearby atoms of unlike elements, from among Rh, Sn and Y, were exchanged in a supercell of 80 atoms that repeats every 11.4 Å, and all atoms were relaxed in the fixed cell.", "An element's sites are numbered in the order in which the structure lists them.", "The values leave out spin–orbit coupling."], "values": {"energy_to_exchange_two_nearby_atoms_eV": 1.44}, "structure": {"cell": {"a": 4.409, "b": 26.391, "c": 7.224}, "sites": [["Y", "4a", 0, 0.0244, 0], ["Y", "4a", 0, 0.3281, 0.0193], ["Rh", "4a", 0, 0.1063, 0.7446], ["Rh", "4a", 0, 0.2776, 0.5276], ["Rh", "4a", 0, 0.4494, 0.7784], ["Sn", "4a", 0, 0.0963, 0.3747], ["Sn", "4a", 0, 0.2051, 0.8131], ["Sn", "4a", 0, 0.2103, 0.2403], ["Sn", "4a", 0, 0.3801, 0.4928], ["Sn", "4a", 0, 0.4526, 0.1617]], "relaxed_in": "r²SCAN", "starting_structure": "a measured one from the Crystallography Open Database"}, "ground_state": {"method": "r²SCAN", "program": "dft", "energy_above_hull_meV_per_atom": 0, "magnetic_order": "none"}, "notes_on_the_results": {"notes": ["The cheapest pair that stays exchanged is Sn4–Y1 (3.35 Å), whose exchange takes 1.44 eV.", "The mean distance to the atoms that were nearest to each site goes from 2.80 to 2.94 Å with Y on Sn4's site (4 Rh, which end at 2.81 to 3.11 Å) and from 3.05 to 3.03 Å with Sn on Y1's site (3 Rh and 2 Sn, which end at 2.68 to 3.30 Å). Those atoms are each site's nearest before the swap, and needn't be so afterwards.", "A learned potential (PET-OMat) gave DFT its first guesses, and found no other low minimum by pushing the atoms around this pair, leaving aside any in which it goes back. Also relaxed: Rh1–Sn2 (2.65 Å), 0.02 eV higher; Sn2–Y1 (4.96 Å), 0.53 eV higher; Sn2–Y2 (3.18 Å), 0.56 eV higher; Sn4–Y2 (4.04 Å), 0.65 eV higher; Sn4–Y2 (3.69 Å), 0.65 eV higher; Sn3–Y2 (3.15 Å), 0.73 eV higher; Rh3–Sn5 (2.72 Å), 0.96 eV higher; Sn1–Y1 (3.30 Å), 1.03 eV higher; Sn3–Y1 (5.20 Å), 1.04 eV higher; Sn2–Y2 (3.57 Å), 1.11 eV higher; Sn5–Y1 (3.13 Å), 1.12 eV higher; Rh1–Sn1 (5.16 Å), 1.53 eV higher; and 1 more. Part of that comparison is only on the relaxation's coarser k-points. Rh1–Sn1 (2.69 Å), Rh3–Y1 (3.37 Å), Rh1–Y2 (3.24 Å), Rh2–Y2 (3.56 Å) and Rh3–Y1 (3.06 Å) don't count, since on relaxing one of the two atoms goes back to its own site. Further pairs were relaxed only with that potential, which puts Rh1–Sn3 (4.56 Å), Sn5–Y1 (3.35 Å), Sn1–Y2 (3.15 Å) and 30 more higher, though it can misrank them."]}, "run_times": {"this_property": ["The learned potential PET-OMat, relaxations of a supercell with an antisite pair, 2 runs (80 atoms): 77 s (7 defect positions) and 2.2 min (45 defect positions) on 16 vCPUs (AMD EPYC).", "r²SCAN relaxation in a fixed cell, 21 runs (80 atoms, 12 k-points): from 2.2 min (5 steps) to 12 min (23 steps) on 16 vCPUs (Intel Xeon), summing to 1.9 h.", "r²SCAN single point, 41 runs (80 atoms): from 2.7 min (12 k-points, spin-polarised) to 11 min (100 k-points) on 16 vCPUs, summing to 3.2 h.", "r²SCAN single point, 2 runs (20 atoms): 28 s (48 k-points) and 4.7 min (400 k-points) on 4 vCPUs.", "Together these used 82 vCPU-hours.", "Its runs, timed or not, include those on the perfect crystal."]}}